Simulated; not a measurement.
{"formula": "Ba2ZnWO6", "space_group": "Fm-3m", "property": "relaxed structure and ground state", "method": {"name": "MS2", "program": "VASP 6.6.1", "in_general": "The crystal is relaxed with density functional theory in VASP, a plane-wave PAW code, using MS2, a meta-GGA functional, with spin. DFT starts from a learned potential's guess (PET-MAD or PET-OMat) where that lies near the starting structure, and from the starting structure too where the guess goes far. A few collinear magnetic orders are tried wherever a moment survives, and the relaxation keeps the starting symmetry unless such an order lowers it. All this is at 0 K, for perfectly ordered crystals, without zero-point energy, spin–orbit coupling, a Hubbard U or long-range dispersion forces. VASP gives the energies, forces and stresses, and our own optimiser moves the atoms and the cell, with the stress corrected for the finite cutoff. In our tests, runs on one structure settled in states up to 0.17 eV per atom apart, and volumes were up to 8% too small."}, "structure": {"cell": {"a": 8.103}, "sites": [["Ba", "8c", 0.25, 0.25, 0.25], ["Zn", "4a", 0, 0, 0], ["W", "4b", 0.5, 0.5, 0.5], ["O", "24e", 0.2623, 0, 0]], "relaxed_in": "MS2", "starting_structure": "a calculated one from the Materials Project", "before_relaxation": {"space_group": "Fm-3m", "cell": {"a": 8.261}, "sites": [["Ba", "8c", 0.25, 0.25, 0.25], ["Zn", "4a", 0, 0, 0], ["W", "4b", 0.5, 0.5, 0.5], ["O", "24e", 0.2623, 0, 0]]}}, "values": {"volume_Å3_per_atom": 13.3, "density_g_per_cm3": 7.74, "formation_energy_eV_per_atom": -2.515, "band_gap_eV": 3.24, "least_direct_gap_eV": 3.38, "magnetic_order": "none"}, "notes_on_the_results": {"notes": ["Relaxed Ba₂ZnWO₆: space group Fm-3m, 10 atoms in the primitive cell, 13.30 Å³ per atom, 7.74 g/cm³", "Neighbours: Ba has 12 O at 2.87 Å [BaO₁₂ cuboctahedron]. Zn has 6 O at 2.13 Å [ZnO₆ octahedron]. W has 6 O at 1.93 Å [WO₆ octahedron]. O has 1 W at 1.93 Å, 1 Zn at 2.13 Å (W–O–Zn 180°) and 4 Ba at 2.87 Å. The shortest Ba–Zn distance is 3.51 Å and Ba–W 3.51 Å.", "Formation energy: −2.515 eV per atom, from bcc Ba (space group Im-3m), hcp Zn (space group P6_3/mmc), bcc W (space group Im-3m) and O₂ molecules.", "Magnetism: no moments survive from a start with parallel spins.", "Band gap (MS2): 3.24 eV, indirect, from a point near k = (0.45, 0.45, 0.04) to X. The least direct gap is 3.38 eV, at X. Here k is in the reciprocal axes of the conventional cell."]}, "run_times": {"this_calculation": ["VASP, MS2 single point, 2 runs (10 atoms): 4.5 min (6×6×6 k-mesh) and 5.9 min (4×4×4 k-mesh, spin-polarised, light settings) on 4 vCPUs (AMD EPYC).", "The learned potential PET-OMat, finite-difference Hessian to precondition DFT's relaxation (10 atoms): 9 s on 4 vCPUs (AMD EPYC).", "VASP, MS2 relaxation (10 atoms, 4×4×4 k-mesh, 3 steps): 5.1 min on 16 vCPUs (Intel Xeon).", "VASP, MS2 single point with band energies (10 atoms, 4×4×4 k-mesh, bands at 73 k-points): 9.3 min on 4 vCPUs (AMD EPYC).", "Together these used 2.7 vCPU-hours."]}}